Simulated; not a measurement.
{"formula": "Mg2TiTa2N6", "space_group": "C2/m", "property": "electric field gradients and quadrupole couplings", "method": {"name": "r²SCAN", "program": "dft", "known_error": "In our tests on 74 crystals, 83 quadrupole couplings of various elements lay typically 10% from the measured ones, and within 25% four times in five, though small ones can be far off."}, "notes": ["The gradients are for atoms at rest. Vzz is the tensor's principal value of largest size. A coupling is the size of eQVzz/h, for the isotope's tabulated quadrupole moment Q (Stone, IAEA, INDC(NDS)-0833, 2021). A site's number counts its element's sites in the structure's order.", "Spin–orbit coupling is left out, which can move the gradients at and beside Ta. In our tests it moved some heavy elements' by next to nothing, and Bi's in Bi₂Se₃ by over half."], "caution": "Some of these results are doubtful; see the notes after them.", "values": {"sites": {"Mg": {"Vzz_1e21_V_per_m2": -0.68, "asymmetry": 0.32, "isotope": "25Mg", "quadrupole_coupling_size_MHz": 3.28, "highest_NQR_line_MHz": 0.966}, "Ti": {"Vzz_1e21_V_per_m2": -6.14, "asymmetry": 0.14, "isotope": "49Ti", "quadrupole_coupling_size_MHz": 36.7, "highest_NQR_line_MHz": 7.85}, "Ta": {"Vzz_1e21_V_per_m2": 9.74, "asymmetry": 0.07, "isotope": "181Ta", "quadrupole_coupling_size_MHz": 747, "highest_NQR_line_MHz": 160}, "N1": {"Vzz_1e21_V_per_m2": 1.01, "asymmetry": 0.44, "Vzz_axis": "at 75° to its shortest bond (to Ti)", "isotope": "14N", "quadrupole_coupling_size_MHz": 0.499, "highest_NQR_line_MHz": 0.429}, "N2": {"Vzz_1e21_V_per_m2": 1.21, "asymmetry": 0.94, "Vzz_axis": "along its bonds to Mg and Ti", "isotope": "14N", "quadrupole_coupling_size_MHz": 0.599, "highest_NQR_line_MHz": 0.591}}}, "structure": {"cell": {"a": 5.28, "b": 9.208, "c": 5.334, "beta": 108.17}, "sites": [["Mg", "4g", 0, 0.1656, 0], ["Ti", "2c", 0, 0, 0.5], ["Ta", "4h", 0, 0.3355, 0.5], ["N", "4i", 0.2496, 0, 0.2834], ["N", "8j", 0.2324, 0.1732, 0.7223]], "relaxed_in": "r²SCAN", "starting_structure": "a calculated one from the Alexandria database"}, "ground_state": {"method": "r²SCAN", "program": "dft", "energy_above_hull_meV_per_atom": 79, "magnetic_order": "none"}, "notes_on_the_results": {"notes": ["By Löwdin's projections, N1's p orbital along the axis of Vzz holds 1.47 electrons, and the two across it 1.47 each on average; N2's p orbital along the axis of Vzz holds 1.46 electrons, and the two across it 1.49 each on average. These counts move charge from anions to cations, so they compare only between sites with like neighbours, and to about 0.03 electron. In our tests an imbalance of under 0.2 electron followed the gradient poorly.", "Where the asymmetry is near 1, Vzz's sign and axis say little.", "The remaining notes are on the crystal's structure and ground state.", "At its size, the gap in r²SCAN is typically 20 to 40% too narrow, by our tests, and can be under half the real one."]}, "run_times": {"this_property": ["r²SCAN single point with electric field gradients (11 atoms, 288 k-points): 19 s on 4 vCPUs (AMD EPYC).", "r²SCAN single point (11 atoms, 288 k-points): 19 s on 4 vCPUs (AMD EPYC).", "Together these used 2.5 vCPU-minutes."]}}